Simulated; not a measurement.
{"formula": "Ti5C4N", "space_group": "Immm", "property": "pair of antisites", "of": {"defect": "C and N on each other's sites", "charge": 0}, "method": {"name": "r²SCAN supercell, relaxed in a fixed cell", "program": "dft", "known_error": "It wasn't checked against measurement; in our tests larger cells changed it by up to 0.52 eV, and may change it by more where the two atoms aren't neighbours or leave their sites."}, "notes": ["Two nearby atoms of unlike elements, from among C and N, were exchanged in a supercell of 80 atoms that repeats every 10.1 Å, and all atoms were relaxed in the fixed cell.", "An element's sites are numbered in the order in which the structure lists them."], "values": {"energy_to_exchange_two_nearby_atoms_eV": -0.02}, "structure": {"cell": {"a": 3.045, "b": 4.307, "c": 15.236}, "sites": [["Ti", "2a", 0, 0, 0], ["Ti", "4i", 0, 0, 0.1999], ["Ti", "4i", 0, 0, 0.3991], ["C", "4j", 0.5, 0, 0.0992], ["C", "4j", 0.5, 0, 0.3014], ["N", "2d", 0.5, 0, 0.5]], "relaxed_in": "r²SCAN", "starting_structure": "a calculated one from the Alexandria database"}, "ground_state": {"method": "r²SCAN", "program": "dft", "energy_above_hull_meV_per_atom": 0, "magnetic_order": "none"}, "notes_on_the_results": {"notes": ["The cheapest pair is C2–N (3.03 Å), whose exchange takes −0.02 eV. Since that is below zero, the crystal is lower with some atoms exchanged than in this order.", "The mean distance to the atoms that were nearest to each site goes from 2.15 to 2.15 Å with N on C2's site (6 Ti) and from 2.16 to 2.16 Å with C on N's site (6 Ti).", "A learned potential (PET-OMat) gave DFT its first guesses, and found no other low minimum by pushing the atoms around this pair, leaving aside any in which it goes back. Also relaxed: C1–N (3.04 Å), 0.07 eV higher. The relaxation kept any symmetry that the pair has, which may be all that stops its atoms from going back."]}, "run_times": {"this_property": ["The learned potential PET-OMat, relaxations of a supercell with an antisite pair (80 atoms, 2 defect positions): 29 s on 16 vCPUs (AMD EPYC).", "r²SCAN relaxation in a fixed cell, 3 runs (80 atoms, 3×3×3 k-mesh, 4 steps): 47 to 51 s each on 16 vCPUs (AMD EPYC), summing to 2.5 min.", "r²SCAN single point, 7 runs: from 27 s (10 atoms, 1,344 k-points) to 4.3 min (80 atoms, 168 k-points) on 16 vCPUs (AMD EPYC), summing to 13 min.", "r²SCAN single point (10 atoms, 216 k-points): 9 s on 4 vCPUs (AMD EPYC).", "Together these used 4.2 vCPU-hours.", "Its runs, timed or not, include those on the perfect crystal."]}}